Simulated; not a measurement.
{"formula": "Ca2Mg3Au4", "space_group": "P2_1/c", "property": "Mössbauer parameters", "of": {"nucleus": "197Au"}, "method": {"name": "r²SCAN", "program": "dft", "known_error": "Those of linear gold(I) were 11 to 38% too small, and those of square-planar gold(III) up to 1.9 mm/s off, most of all where the measured one is near zero."}, "notes": ["Spin–orbit coupling is left out, which can move the gradients at and beside Au. In our tests it moved some heavy elements' by next to nothing, and Bi's in Bi₂Se₃ by over half.", "Where the asymmetry is near 1, the signs and Vzz's axis say little.", "The line was fitted to shifts from −1.47 to +2.45 mm/s, so one outside that range may be further off."], "structure": {"cell": {"a": 7.438, "b": 7.438, "c": 7.446, "beta": 110.24}, "sites": [["Ca", "4e", 0.3114, 0.1723, 0.4437], ["Mg", "2a", 0, 0, 0], ["Mg", "4e", 0.2485, 0.663, 0.2521], ["Au", "4e", 0.0012, 0.6355, 0.8653], ["Au", "4e", 0.416, 0.5455, 0.6441]], "relaxed_in": "r²SCAN", "starting_structure": "a calculated one from the Alexandria database"}, "values": {"sites": {"Au1": {"isomer_shift_mm_per_s": null, "quadrupole_splitting_mm_per_s": 1.6, "Vzz_1e21_V_per_m2": 13.6, "asymmetry": 0.83, "Vzz_axis": "at 63° to its shortest bond (to Mg)"}, "Au2": {"isomer_shift_mm_per_s": null, "quadrupole_splitting_mm_per_s": -1.83, "Vzz_1e21_V_per_m2": -15.5, "asymmetry": 0.84, "Vzz_axis": "at 28° to its shortest bond (to Mg)"}}}, "ground_state": {"method": "r²SCAN", "program": "dft", "energy_above_hull_meV_per_atom": 0, "magnetic_order": "none"}, "notes_on_the_results": {"notes": ["The parameters are for atoms at rest. Velocities are for the γ ray of 77.3 keV. The splitting has the sign of eQVzz, for the ground level's tabulated quadrupole moment Q of +547 mb (Stone, IAEA, INDC(NDS)-0833, 2021). A site's number counts its element's sites in the structure's order.", "At Au1 the isomer shift comes out as +6.48 mm/s.", "At Au2 the isomer shift comes out as +6.23 mm/s.", "By Löwdin's projections in the DFT code, Au1's d orbitals hold 9.80 electrons, and dxy + dx²−y² − (dxz + dyz)/2 − dz² is +0.01, with z along the axis of Vzz; Au2's d orbitals hold 9.78 electrons, and dxy + dx²−y² − (dxz + dyz)/2 − dz² is 0.00, with z along the axis of Vzz. These counts move charge from anions to cations, so they compare only between sites with like neighbours, and to about 0.03 electron. A positive imbalance makes Vzz more positive, but uneven p orbitals, which aren't counted, often outweigh it.", "The isomer shift is against a source in Pt, from the density at the nucleus by a straight line that is fitted to the measured shifts of 12 sites. It misses those by nearly a fifth of their range, so the shift isn't given as a value."]}, "run_times": {"this_property": ["r²SCAN single point with electric field gradients (18 atoms, 504 k-points): 50 s on 16 vCPUs (Intel Xeon).", "r²SCAN single point with electric field gradients on a coarser k-mesh as a check (18 atoms, 240 k-points): 67 s on 4 vCPUs (Intel Xeon).", "r²SCAN single point (18 atoms, 240 k-points): 36 s on 16 vCPUs (AMD EPYC).", "Together these used 27 vCPU-minutes."]}}